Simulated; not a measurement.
{"formula": "Cs3SrAg2(SCN)7", "space_group": "I-42m", "property": "band gap", "method": {"name": "HSE06, without phonons or spin–orbit coupling, but for the values that name the coupling", "program": "dft", "known_error": "In our tests on crystals other than halides to which it gave 4 to 6 eV, HSE06 missed 14 measured band gaps by 0.4 eV on average, nearly always too narrow, and 28 edges of absorption by as much, either way."}, "structure": {"cell": {"a": 11.103, "c": 20.2}, "sites": [["Cs", "4c", 0, 0.5, 0], ["Cs", "8i", 0.2353, 0.2353, 0.2053], ["Ag", "8i", 0.1556, 0.1556, 0.9069], ["Sr", "4e", 0, 0, 0.4038], ["C", "4e", 0, 0, 0.2095], ["C", "8i", 0.2029, 0.2029, 0.5084], ["C", "16j", 0.0627, 0.3131, 0.3538], ["N", "4e", 0, 0, 0.2674], ["N", "8i", 0.1305, 0.1305, 0.4948], ["N", "16j", 0.0044, 0.2324, 0.6394], ["S", "4e", 0, 0, 0.1277], ["S", "8i", 0.1954, 0.1954, 0.0286], ["S", "16j", 0.0737, 0.3438, 0.8447]], "relaxed_in": "r²SCAN", "starting_structure": "a calculated one from the Open Quantum Materials Database"}, "values": {"band_gap_eV": 4.52, "gap_type": "direct", "valence_top_at": "Γ", "conduction_bottom_at": "Γ", "least_direct_gap_eV": 4.52, "band_gap_with_spin_orbit_eV": 4.51}, "ground_state": {"method": "r²SCAN", "program": "dft", "energy_above_hull_meV_per_atom": 138, "band_gap_eV": 3.77, "magnetic_order": "none"}, "notes_on_the_results": {"notes": ["The gap with spin–orbit coupling is HSE06's, less the 0.01 eV that the coupling takes from the gap in r²SCAN on this structure."]}, "run_times": {"this_property": ["HSE06 single point with band energies (54 atoms, 9 k-points, bands at 5 k-points): 1.9 min on 32 vCPUs (Intel Xeon).", "r²SCAN+SOC single point with band energies (54 atoms, 2×2×2 k-mesh, with a search for the band edges over many further k-points): 5.7 min on 16 vCPUs (Intel Xeon).", "Together these used 2.5 vCPU-hours.", "Of these, the runs added for a study of the band edges with spin–orbit coupling (methods run: r²SCAN+SOC) used 92 vCPU-minutes.", "A calculation may also rest on runs that weren't added for it."]}}